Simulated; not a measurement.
{"formula": "CoTi3S6", "space_group": "P6_322", "property": "magnetic ground state among collinear orders", "method": {"name": "r²SCAN", "program": "dft", "known_error": "On metals of V to Ni other than oxides and halides in our tests, it told rightly whether a magnet has a net moment or is an antiferromagnet in 82 of 96, made strong magnets' net moments 14% too large on average, and gave moments to 13 of 22 that have no magnetic order. Its competing phases and elements may have used any of our builds. Put on one zero, their energies agreed within 0.13 meV per atom in nine of ten, but about one magnetic run in fifty ended in another state."}, "notes": ["The moments are spins alone, and a site's is that within a sphere whose radius is about 0.4 of its atom's shortest bond.", "A label such as Ti1 counts that element's sites, in the structure's order.", "In our tests r²SCAN made most magnetic metals' net moments too large, a few by over half. A weak moment can be several times too large, and even a large one may not be real.", "Without a U, r²SCAN can turn an insulating sulfide or selenide with moments into a metal, as r²SCAN did GaV₄S₈ in our tests, though most such metals had no gap in HSE06 either."], "caution": "Some of these results are doubtful; see the notes after them.", "values": {"magnetic_order": "ferrimagnetic", "kind_of_order_is_decided_in_this_method": true, "net_moment_μB_per_formula_unit": 1.0, "magnetisation_T": 0.068, "site_moments_μB": {"Co": 2.05, "Ti1": -0.31, "Ti2": -0.32, "S": 0.05}, "spin_polarisation_at_fermi_level_percent": -94, "whole_band_gap_of_the_insulating_spin_eV": 0.28, "list_of_orders": [{"order": "parallel spins on Co with Ti1 and Ti2 opposed", "energy_meV_per_magnetic_atom": 0}, {"order": "spins opposed in none of the Co–Co pairs at 5.80 Å and half at 6.80 Å", "energy_meV_per_magnetic_atom": 53}, {"order": "spins opposed in 2/3 of the Co–Co pairs at 5.80 Å and 1/3 at 6.80 Å", "energy_meV_per_magnetic_atom": 55}, {"order": "spins opposed in none of the Co–Co pairs at 5.80 Å and all at 6.80 Å", "energy_meV_per_magnetic_atom": 87}]}, "measured": ["Measured on CoTi3S6 (phase not stated): saturation moment per atom 0.05 μB (saturation moment, per intercalated metal atom)."], "structure": {"cell": {"a": 5.799, "c": 11.846}, "sites": [["Co", "2c", "1/3", "2/3", 0.25], ["Ti", "2a", 0, 0, 0], ["Ti", "4f", "1/3", "2/3", 0.5042], ["S", "12i", 0.0077, 0.3385, 0.1267]], "relaxed_in": "r²SCAN", "starting_structure": "a calculated one from the Alexandria database"}, "ground_state": {"method": "r²SCAN", "program": "dft", "energy_above_hull_meV_per_atom": 85}, "notes_on_the_results": {"notes": ["By their coarse meshes of k-points, the list's energies can be several meV off.", "The polarisation is averaged over about 0.1 eV, and is negative since it favours the minority spin.", "The crystal lies 85 meV per atom above another structure of this formula, one built by analogy with a form of NiTi₃S₆, in space group P-31c.", "This is the lowest state found from ten collinear starts. The list's distances and energies, per Co, are from rougher runs with fewer k-points, on the structure relaxed from parallel spins. With the two compared states relaxed and with the full k-points, the best other state whose large spins aren't parallel lies 44 meV per Co higher. The list leaves out further states, from +88 up.", "It is a half-metal, with its gap in the majority spin. The polarisation's average reaches an edge of that gap, so the polarisation isn't a half-metal's 100% in the other spin, and the crystal may only be near one."]}}